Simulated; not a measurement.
{"formula": "Mg2Pt3Ge2", "space_group": "R3m", "property": "Bader charges", "method": {"name": "r²SCAN, with Bader's analysis of the density", "program": "our DFT code", "known_error": "In our tests on over 100 crystals, our DFT code's and VASP's mean charges of an element differed by 0.01 e in the median, and by about 0.3 e at most, in perchlorates, where our DFT code's match a calculation with all the electrons."}, "notes": ["Sites are numbered by element in the order of the structure's list, and are given only where an element's atoms differ by 0.05 e or more.", "A Bader charge is not an oxidation state: in a salt it's usually smaller, and in an alloy it also counts how the atoms share the space.", "Our own script averages the atoms' charges, and gives any maximum of the density on a bond between two like atoms of a non-metal or metalloid to those atoms.", "Electrons between the atoms, as in an electride, count as an atom's unless the density has a maximum there.", "The values leave out spin–orbit coupling."], "structure": {"cell": {"a": 4.376, "c": 21.038}, "sites": [["Mg", "3a", 0, 0, 0], ["Mg", "3a", 0, 0, 0.4846], ["Pt", "3a", 0, 0, 0.1229], ["Pt", "3a", 0, 0, 0.6171], ["Pt", "3a", 0, 0, 0.8701], ["Ge", "3a", 0, 0, 0.2486], ["Ge", "3a", 0, 0, 0.7414]], "relaxed_in": "r²SCAN", "starting_structure": "a calculated one from the Open Quantum Materials Database"}, "values": {"mean_charges_e": {"Mg": 1.64, "Pt": -1.28, "Ge": 0.28}, "charges_of_unlike_sites_e": {"Pt1": -1.56, "Pt2": -1.32, "Pt3": -0.95, "Ge1": 0.43, "Ge2": 0.13}, "mean_basin_volumes_Å3": {"Mg": 5.4, "Pt": 23.7, "Ge": 17.2}}, "ground_state": {"method": "r²SCAN", "program": "our DFT code", "energy_above_hull_meV_per_atom": 118, "magnetic_order": "none"}, "run_times": {"this_property": ["Our DFT code, r²SCAN single point with Bader charges (7 atoms, 864 k-points): 26 s on 4 vCPUs (Intel Xeon)."]}}